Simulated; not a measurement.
{"formula": "K2TcBr2F4", "space_group": "C2/m", "property": "band gap", "method": {"name": "HSE06, without phonons or spin–orbit coupling", "program": "dft", "known_error": "In our one test on a magnet of a 4d or 5d metal HSE06's gap was about 2 eV wider than the measured one, and in 44 magnetic insulators of 3d metals it missed by 0.7 eV on average."}, "notes": ["Whether the gap is direct is judged in the zone of the magnetic cell, which is twice as large as the crystal's primitive cell and folds its bands.", "Excitations within a partly filled d shell can absorb light far below this gap.", "The remaining notes are on the crystal's structure and ground state.", "r²SCAN can choose the wrong magnetic order, or give one to a crystal that really has none."], "values": {"band_gap_eV": 3.71, "gap_type": "indirect", "least_direct_gap_eV": 3.79}, "structure": {"cell": {"a": 12.568, "b": 6.084, "c": 5.039, "beta": 92.19}, "sites": [["K", "4i", 0.3768, 0, 0.3539], ["Tc", "2a", 0, 0, 0], ["Br", "4i", 0.186, 0, 0.8227], ["F", "8j", 0.0434, 0.2353, 0.2414]], "relaxed_in": "r²SCAN", "starting_structure": "a calculated one from the Alexandria database"}, "ground_state": {"method": "r²SCAN", "program": "dft", "energy_above_hull_meV_per_atom": 50, "band_gap_eV": 2.22, "magnetic_order": "antiferromagnetic"}, "run_times": {"this_property": ["HSE06 single point with band energies (18 atoms, 24 k-points, bands at 5 k-points, spin-polarised): 66 s on 16 vCPUs (Intel Xeon)."]}}